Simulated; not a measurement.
{"formula": "Rb6Si10O23", "space_group": "Amm2", "property": "effective masses", "method": {"name": "r²SCAN without spin–orbit coupling or phonons, as the bare bands' conductivity masses, averaged over each edge's carriers at 300 K", "program": "The DFT code and BoltzTraP2 26.3.1", "known_error": "We have no test on bands as narrow as its holes', whose masses depend strongly on the functional, and whose real carriers often hop as small polarons, while in our tests the electrons' masses of 12 semiconductors were 8% off HSE06's."}, "notes": ["A carrier's mass is the harmonic mean over directions.", "The distance to the next band is the least at one k-point, among the states within 0.1 eV of the edge.", "Values are capped at 50 mₑ. A heavier mass is only rough, and the interpolation's noise can make it far too light.", "Coordinates of k are in the reciprocal axes of the conventional cell.", "The remaining notes are on the crystal's structure and ground state.", "The gap in r²SCAN is typically 20 to 30% too narrow, by our tests."], "structure": {"cell": {"a": 8.122, "b": 16.454, "c": 9.348}, "sites": [["Rb", "2a", 0, 0, 0.0034], ["Rb", "2b", 0.5, 0, 0], ["Rb", "4d", 0, 0.121, 0.6343], ["Rb", "4e", 0.5, 0.1195, 0.6353], ["Si", "4c", 0.2001, 0, 0.3566], ["Si", "8f", 0.1898, 0.204, 0.9429], ["Si", "8f", 0.3117, 0.1697, 0.238], ["O", "2a", 0, 0, 0.3388], ["O", "4c", 0.2589, 0, 0.5161], ["O", "4d", 0, 0.2304, 0.9049], ["O", "4e", 0.5, 0.1743, 0.1809], ["O", "8f", 0.1993, 0.2138, 0.119], ["O", "8f", 0.2434, 0.1196, 0.8805], ["O", "8f", 0.2625, 0.0758, 0.2554], ["O", "8f", 0.2981, 0.2165, 0.3891]], "relaxed_in": "r²SCAN", "starting_structure": "a calculated one from the Materials Project"}, "values": {"electron_mass_mₑ": 0.48, "electron_masses_by_direction_mₑ": {"along c": 0.48, "along b": 0.48, "along a": 0.5}, "electron_density_of_states_mass_mₑ": 0.48, "effective_density_of_conduction_states_at_300_K_per_cm3": 8.3e+18, "conduction_bottom_at": "Γ", "distance_to_the_next_conduction_band_eV": 2.13, "hole_mass_mₑ": 11, "hole_masses_by_direction_mₑ": {"along a": 4.1, "along b": "over 50", "along c": "over 50"}, "hole_density_of_states_mass_mₑ": 14, "effective_density_of_valence_states_at_300_K_per_cm3": 1.3e+21, "valence_top_at": "zone-boundary point k = (0.5, 1, 0)", "distance_to_the_next_valence_band_eV": 0.0}, "ground_state": {"method": "r²SCAN", "program": "dft", "energy_above_hull_meV_per_atom": 7, "magnetic_order": "none"}, "notes_on_the_results": {"notes": ["Holes, whose edge lies at the zone-boundary point k = (0.5, 1, 0): 4.13 mₑ along a, 64 along b and 150 along c, with a harmonic mean of 11.3. Their density-of-states mass, with all bands and valleys, is 13.6 mₑ. At the edge's own wavevector, the next band lies 0.06 eV lower. Among the states within 0.1 eV of the edge, that vertical distance falls to zero.", "The remaining notes are on the crystal's structure and ground state.", "Another structure of this formula, a measured one (COD 1528018) in space group Amm2 too but with its atoms arranged differently, lies 6 meV per atom below the crystal."]}, "run_times": {"this_property": ["r²SCAN single point with band energies, 5 runs (39 atoms, 16 k-points): from 20 s (bands at 24 k-points) to 2.1 min (bands at 320 k-points) on 16 vCPUs (AMD EPYC), summing to 6.2 min.", "r²SCAN single point with band energies (39 atoms, 16 k-points, bands at 1 k-point): 19 s on 4 vCPUs (AMD EPYC).", "BoltzTraP2, band interpolation and Boltzmann transport (39 atoms, 13 bands, 217 irreducible k-points): 6 s on 4 vCPUs (AMD EPYC).", "Together these used 1.7 vCPU-hours."]}}